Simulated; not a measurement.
{"formula": "MnIn2Ti2S6", "space_group": "C2/m", "property": "magnetic ground state among collinear orders", "method": {"name": "r²SCAN", "program": "dft", "known_error": "On metals of V to Ni other than oxides and halides in our tests, it told rightly whether a magnet has a net moment or is an antiferromagnet in 82 of 96, made strong magnets' net moments 14% too large on average, and gave moments to 13 of 22 that have no magnetic order."}, "notes": ["The moments are spins alone, and a site's is that within a sphere whose radius is about 0.4 of its atom's shortest bond.", "Moments that are too large can reverse the polarisation's sign, as they do in iron.", "In our tests r²SCAN made most magnetic metals' net moments too large, a few by over half. A weak moment can be several times too large, and even a large one may not be real."], "caution": "Some of these results are doubtful; see the notes after them.", "structure": {"cell": {"a": 6.159, "b": 10.711, "c": 7.454, "beta": 105.29}, "sites": [["Mn", "2a", 0, 0, 0], ["In", "4h", 0, 0.1624, 0.5], ["Ti", "4g", 0, 0.3332, 0], ["S", "4i", 0.2831, 0, 0.809], ["S", "8j", 0.2349, 0.1745, 0.1947]], "relaxed_in": "r²SCAN", "starting_structure": "a calculated one from the Alexandria database"}, "values": {"magnetic_order": "ferromagnetic", "kind_of_order_is_decided_in_this_method": false, "net_moment_μB_per_formula_unit": 4.99, "magnetisation_T": 0.25, "site_moments_μB": {"Mn": 4.2, "Ti": 0.15}, "spin_polarisation_at_fermi_level_percent": -16, "list_of_orders": [{"order": "parallel spins", "energy_meV_per_magnetic_atom": 0}, {"order": "spins opposed in all of the Mn–Mn pairs at 6.16 Å, half at 6.18 Å and all at 7.46 Å", "energy_meV_per_magnetic_atom": 3.1}, {"order": "spins opposed in none of the Mn–Mn pairs at 6.16 Å, none at 6.18 Å and all at 7.46 Å", "energy_meV_per_magnetic_atom": 3.1}, {"order": "spins opposed in none of the Mn–Mn pairs at 6.16 Å, all at 6.18 Å and none at 7.46 Å", "energy_meV_per_magnetic_atom": 4.9}]}, "ground_state": {"method": "r²SCAN", "program": "dft", "energy_above_hull_meV_per_atom": 100}, "notes_on_the_results": {"notes": ["By their coarse meshes of k-points, the list's energies can be several meV off.", "The polarisation is averaged over about 0.1 eV, and is negative since it favours the minority spin.", "The magnetic order is undecided, since the lowest states are too close to rank with confidence. One of them has opposed spins and no net moment, and the values are for another.", "This is the lowest state found from six collinear starts. The list's distances and energies, per Mn, are from rougher runs with fewer k-points, on the structure relaxed from parallel spins. With the two compared states relaxed and with the full k-points, the best other state lies 3.0 meV per Mn higher. The list leaves out further states, from +6.0 up.", "The ground state's bands, in r²SCAN, touch or overlap only slightly, and that functional can close a real gap."]}}